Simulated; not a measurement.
{"formula": "Cd4As2I3", "space_group": "Pa-3", "property": "relaxed structure and ground state", "method": {"name": "AM05", "program": "VASP 6.6.1", "in_general": "The crystal is relaxed with density functional theory in VASP, a plane-wave PAW code, using AM05, a GGA functional, with spin. DFT starts from a learned potential's guess (PET-MAD or PET-OMat) where that lies near the starting structure, and from the starting structure too where the guess goes far. A few collinear magnetic orders are tried wherever a moment survives, and the relaxation keeps the starting symmetry unless such an order lowers it. All this is at 0 K, for perfectly ordered crystals, without zero-point energy, spin–orbit coupling, a Hubbard U or long-range dispersion forces. VASP gives the energies, forces and stresses, and our own optimiser moves the atoms and the cell, with the stress corrected for the finite cutoff.", "caveats": ["Spin–orbit coupling, which is left out, may narrow this gap. In our tests on 207 iodides, pooled over methods from PBE and r²SCAN to hybrids and G₀W₀, it took 0.2 eV off the gap in the median, and up to 0.5."]}, "structure": {"cell": {"a": 13.062}, "sites": [["Cd", "8c", 0.2223, 0.2223, 0.2223], ["Cd", "24d", -0.0025, 0.2453, 0.5369], ["As", "8c", 0.109, 0.109, 0.109], ["As", "8c", 0.4463, 0.4463, 0.4463], ["I", "24d", 0.0615, 0.7365, 0.6856]], "relaxed_in": "AM05", "starting_structure": "a measured one from the Crystallography Open Database", "before_relaxation": {"space_group": "Pa-3", "cell": {"a": 12.993}, "sites": [["Cd", "8c", 0.2176, 0.2176, 0.2176], ["Cd", "24d", 0.0048, 0.2417, 0.5341], ["As", "8c", 0.1033, 0.1033, 0.1033], ["As", "8c", 0.4467, 0.4467, 0.4467], ["I", "24d", 0.0631, 0.7433, 0.6862]]}}, "values": {"volume_Å3_per_atom": 30.95, "density_g_per_cm3": 5.84, "formation_energy_eV_per_atom": -0.316, "band_gap_eV": 1.35, "least_direct_gap_eV": 1.35, "magnetic_order": "none"}, "measured": ["Measured at an unlisted temperature: a = 12.993 Å (Gallay et al., Acta Crystallographica B, 1975; COD 1001624). The relaxed volume is 1.6% larger. In the measured cell, the relaxed fractional coordinates put every atom within 0.13 Å of its measured place."], "notes_on_the_results": {"notes": ["Relaxed Cd₄As₂I₃: space group Pa-3, 72 atoms in the primitive cell, 30.95 Å³ per atom, 5.84 g/cm³", "Neighbours: Cd1 has 1 As at 2.56 Å and 3 I at 2.92 Å [CdAsI₃, with angles of 91 and 125°]. Cd2 has 2 As at 2.57 and 2.60 Å (146° apart) and 4 I (2 at 3.02 to 3.20 and 2 at 3.71 to 3.79 Å) [1 more I at 4.54 Å]. As1 has 4 Cd (1 at 2.56 and 3 at 2.57 Å). As2 has 1 As at 2.43 Å and 3 Cd at 2.60 Å. I has 5 Cd (3 at 2.92 to 3.20 and 2 at 3.71 to 3.79 Å). The shortest Cd–Cd distance is 3.83 Å.", "Formation energy: −0.316 eV per atom, from hcp Cd (space group P6_3/mmc), grey As (space group R-3m) and solid I₂ (space group Cmce).", "Magnetism: no moments survive from a start with parallel spins.", "Band gap (AM05): 1.35 eV, direct, at Γ. Spin–orbit coupling, which is left out, may narrow this gap. In our tests on 207 iodides, pooled over methods from PBE and r²SCAN to hybrids and G₀W₀, it took 0.2 eV off the gap in the median, and up to 0.5."]}, "run_times": {"this_calculation": ["The learned potential PET-MAD, first guess at the structure, which DFT may not use (72 atoms): 12 s on 4 vCPUs (Intel Xeon).", "VASP, AM05 single point, 2 runs (72 atoms): 11 min (4 k-points, spin-polarised, light settings) and 14 min (3×3×3 k-mesh) on 32 vCPUs (AMD EPYC).", "The learned potential PET-OMat, finite-difference Hessian to precondition DFT's relaxation (72 atoms): 12 s on 4 vCPUs (Intel Xeon).", "VASP, AM05 relaxation (72 atoms, 4 k-points, 4 steps): 25 min on 32 vCPUs (AMD EPYC).", "VASP, AM05 single point with band energies (72 atoms, 4 k-points, bands at 14 k-points): 58 min on 32 vCPUs (AMD EPYC).", "Together these used 58 vCPU-hours."]}}